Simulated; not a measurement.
{"formula": "Sr2MnGe2O7", "space_group": "P-42_1m", "property": "orbital make-up of the electronic states", "method": {"name": "r²SCAN+U (U = 1.7 eV on Mn), with Löwdin's projections of the states", "program": "our DFT code", "known_error": "In our tests on eleven compounds of Cr to Ni, VASP's U, which acts on other orbitals than our DFT code's, gave the d states 1 to 9 points more of the valence edge, in one made the lowest empty state another band's, and moved the d states' centre up by up to 0.4 eV and the anion's p down by up to 0.6 in the five where those were compared, while another choice of orbitals often changes a share by 10 to 60% of itself."}, "notes": ["Our DFT code projects the states on free atoms' orbitals, made orthogonal by Löwdin's method, and our own script averages over energy, so counts and shares are approximate.", "A shell's centre is the mean energy of the middle 80% of its filled states, over all its element's atoms, and its marks are the means around their 10% and 90% points. Its count includes its share of the bonds, so a formally empty shell has one too.", "What a shell has below the lowest energy that is counted, as in the 2s bands of N, O and F, is left out, so its count can be short.", "Energies are from the valence-band top, and states are counted down to −12 eV, or −17 for Ge 4s. A shell may have gaps between its marks, so its centre is a mean and needn't be a level. Weight in a distant band can pull a mark far out, and the centre too.", "The U lowers the filled states of the shell that it acts on and raises the empty ones, so these figures depend on its size.", "The shares of the highest filled and the lowest empty state are means over any states that are degenerate with them. Those within 0.3 eV can differ, since a flatter band nearby can outweigh that state.", "The empty d shell of Sr is projected on for the shares, and not for the counts.", "The d shell of Sr is wide enough to take in part of the neighbours' states, so its weight in the filled states can be too high.", "The remaining notes are on the crystal's structure and ground state.", "In our tests on oxides of divalent Mn or Ni, the gap in r²SCAN with a U was mostly too narrow, by up to 1.8 eV.", "r²SCAN+U can choose the wrong magnetic order, or give one to a crystal that really has none."], "caution": "Some of these results are doubtful; see the notes after them.", "values": {"filled_shells": {"Mn 3d": {"electrons_per_atom": 5.2, "centre_eV": -1.74, "lower_mark_eV": -4.4, "upper_mark_eV": -0.1}, "Ge 4s": {"electrons_per_atom": 0.5, "centre_eV": -7.76, "lower_mark_eV": -8.8, "upper_mark_eV": -6.1}, "Ge 4p": {"electrons_per_atom": 1.0, "centre_eV": -4.85, "lower_mark_eV": -6.1, "upper_mark_eV": -3.2}, "O 2p": {"electrons_per_atom": 5.1, "centre_eV": -3.23, "lower_mark_eV": -5.9, "upper_mark_eV": -1.7}}, "shares_within_0.3_eV_of_the_valence_band_top_percent": {"Mn 3d": 56, "O 2p": 38, "Sr 4d": 1, "Ge 4p": 1, "the rest": 4}, "shares_within_0.3_eV_of_the_conduction_band_bottom_percent": {"O 2p": 12, "Ge 4s": 9, "Sr 4d": 3, "Ge 4p": 1, "the rest": 74}, "shares_of_the_highest_filled_state_percent": {"Mn 3d": 53, "O 2p": 42, "Sr 4d": 1, "the rest": 3}, "shares_of_the_lowest_empty_state_percent": {"O 2p": 9, "Ge 4s": 9, "Sr 4d": 2, "the rest": 79}}, "structure": {"cell": {"a": 8.295, "c": 5.319}, "sites": [["Sr", "4e", 0.1661, 0.6661, 0.4941], ["Mn", "2a", 0, 0, 0], ["Ge", "4e", 0.3591, 0.8591, 0.0564], ["O", "2c", 0, 0.5, 0.8127], ["O", "4e", 0.3614, 0.8614, 0.7326], ["O", "8f", 0.0806, 0.1843, 0.7834]], "relaxed_in": "r²SCAN+U (U = 1.7 eV on Mn)", "starting_structure": "a calculated one from the Materials Project"}, "ground_state": {"method": "r²SCAN+U", "program": "our DFT code", "energy_above_hull_meV_per_atom": 0, "magnetic_order": "antiferromagnetic"}, "notes_on_the_results": {"notes": ["The rest of the states lies in shells that aren't named, such as most elements' outer s, or in no orbital, as between the atoms. At the conduction-band bottom it is so large that the named shells are a poor description. Most metals' empty p shells aren't projected on, so their neighbours' counts and shares take in part of that weight."]}, "run_times": {"this_property": ["Our DFT code, r²SCAN+U single point with density of states, 2 runs (24 atoms, 45 k-points, 539-point k-mesh for the density of states, spin-polarised): 2.9 to 3.2 min each on 16 vCPUs (AMD EPYC).", "Of these, the runs added for the analysis of the shells used 52 vCPU-minutes.", "Of these, the runs added for the analysis of the band edges used 46 vCPU-minutes."]}}